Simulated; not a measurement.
{"formula": "Ca3MgO4", "space_group": "Cmmm", "property": "point defect", "of": {"defect": "La on Ca's site", "site": ["Ca", "2a", 0, 0, 0]}, "method": {"name": "r²SCAN supercell at one k-point, searched from several starting structures in PBEsol, corrected for its size, and set against HSE06's band edges", "program": "VASP 6.6.1, with our DFT code for the band edges and the permittivity, and pydefect 0.10.1 for the correction"}, "notes": ["The remaining notes are on the crystal's structure and ground state.", "The gap in r²SCAN is typically 20 to 30% too narrow, by our tests."], "caution": "Some of these results are doubtful; see the notes after them.", "structure": {"cell": {"a": 6.602, "b": 9.329, "c": 3.302}, "sites": [["Ca", "2a", 0, 0, 0], ["Ca", "4f", 0.25, 0.25, 0.5], ["Mg", "2b", 0.5, 0, 0], ["O", "4h", 0.2641, 0, 0.5], ["O", "4i", 0, 0.2577, 0]], "relaxed_in": "r²SCAN", "starting_structure": "a calculated one from the Alexandria database"}, "values": {"host_band_gap_eV": 5.61, "stable_charges": [1, 0], "further_charges_may_be_stable": true, "transition_levels": [{"charges": "+1/0", "above_valence_band_eV": null, "below_conduction_band_eV": null}], "formation_energy_with_fermi_level_at_valence_band_top_eV": {"+1": -3.38, "0": null}, "formation_energy_with_fermi_level_in_mid_gap_eV": -0.57, "growth_for_these_energies": {"favours_the_defect": "most", "chemical_potentials_from_elements_at_0_K_eV": {"La": -0.4, "Ca": -0.56}, "in_equilibrium_with": ["the phases into which the crystal would decompose, in its place", "solid CaO from the Materials Project", "solid MgO from the Materials Project", "solid LaMg₃ from the Materials Project", "solid La₂O₃ from the Materials Project"]}, "unpaired_electrons": {"+1": 0, "0": 1}}, "ground_state": {"method": "r²SCAN", "program": "our DFT code", "energy_above_hull_meV_per_atom": 85, "magnetic_order": "none"}, "notes_on_the_results": {"notes": ["Charges from +1 to −3 were calculated, in a supercell of 72 atoms whose images lie 9.9 Å apart. There, at one mean-value k-point, away from Γ, VASP relaxed 19 defect structures with PBEsol, and then, with r²SCAN, the best at each charge that the defect held. A relaxation stops, often at its first step in the second functional, once it is predicted to gain under 4 meV more in the first or 8 meV in the second, and that gain is counted. One that runs out of steps may have up to 50 meV left. The size correction (after Kumagai and Oba) uses a static permittivity of 16.3 to 19.0 by axis. Of two sites it is on the one that is lowest at a charge of +1, by 0.03 eV in PBEsol. Its other charges were started only there, and on another site its levels may differ.", "Aligned by the mean electrostatic potential, HSE06's valence-band top lies 0.76 eV below r²SCAN's, and its conduction-band bottom 0.38 eV above r²SCAN's, whose gap is 4.47 eV with the supercell's settings. Unless it is said below, a deep level stays put while those edges move, so its depth changes by that edge's shift.", "At a charge of +1, it has 6 O at 2.42 Å, where Ca had 6 O at 2.40 Å. At a charge of −1, with two unpaired electrons and 52% of the atoms' spin on one La, it has 6 O at 2.55 to 2.58 Å, where Ca had 6 O at 2.40 Å. At a charge of −2, with three unpaired electrons and 55% of the atoms' spin on one La, it has 6 O at 2.63 to 2.65 Å, where Ca had 6 O at 2.40 Å. At a charge of 0 the defect has the localised electron. 50% of its orbital is on one La, with 9% on one Ca nearby. The La's 6 bonds to O, of 2.42 Å, lengthen by between 0.05 and 0.09 Å.", "These energies put the crystal 85 meV per atom above its competing phases of other formulas, so it is taken as level with them, which narrows the chemical potentials' range or fixes them.", "The following capture's numbers are only for information, and aren't settled, since the energy of one of its two charges isn't. At a charge of 0 the defect can capture a hole from the valence-band top, which frees 4.77 eV. The atoms then move, by 1.5 amu^½ Å in mass-weighted distance, and give 1.04 eV to phonons, so the emission peaks at 3.74 eV. Of that relaxation, 0.46 eV is the correction for the cell's size, mostly for the ions' polarisation beyond it. The motion and its forces are only those within the cell. By the forces that set off that motion, the phonons' mean energy is 57 meV, and so the Huang–Rhys factor is 18. That makes the band 0.57 eV wide at half its height in the cold, and 0.64 eV at 300 K. The two states' parabolas cross 3.4 eV up, which is the classical barrier to capture without light. Any error in HSE06's gap passes into these energies.", "Where La has a partly filled d or f shell, its levels are less sure, since r²SCAN misplaces such a shell. The spin isn't settled, since with one unpaired electron the charge of −2 lies only about 0.03 eV higher than with three.", "At a charge of 0 the electron settles on La, whose empty 4f levels r²SCAN puts too low, so that charge's energy and levels aren't settled. At a charge of −1 the electron settles on La, whose empty 4f levels r²SCAN puts too low, so that charge's energy and levels aren't settled. At a charge of −2 the electron settles on La, whose empty 4f levels r²SCAN puts too low, so that charge's energy and levels aren't settled. Whether a charge more negative than 0 is stable isn't known, since that turns on an energy that this method can't give.", "These numbers aren't settled, and are only for information. With the Fermi level at the valence-band top, the formation energy came out at 1.40 eV at a charge of 0, 6.60 eV at −1, 12.06 eV at −2 and 17.79 eV at −3. A localised carrier's energy is from an orbital of the distorted cell without it, and moves with its band edge from r²SCAN to HSE06. Counted from the valence-band top, the runs put the level (+1/0) at 4.77 eV, the level (0/−1) at 5.21 eV and the level (−1/−2) at 5.46 eV.", "O₂ is taken as no richer than at 1000 K and 1 bar, and all else is at 0 K. With the Fermi level less than 3.38 eV above the valence-band top its energy is below zero, so it would form until it had pushed the Fermi level back. No growth is in equilibrium with so unstable a crystal. Its own atoms' chemical potentials are on average 0.08 eV higher than those that are used, and one element's may be many times that, which would shift the formation energies, but not the levels.", "Each charge's spin was chosen at a k-point that splits degenerate levels, and in PBEsol unless another came close there, so a higher one may be the true one. This La has its usual valence at a charge of +1, so at −2 the last electrons may be trapped on the host's atoms beside it. Only the nearest neighbours are listed, so longer bonds may be left out. HSE06 often makes so wide a gap too narrow, by a few tenths of an eV or, in the widest, by over 2 eV, so levels may lie further from one edge or both than is given, and one just inside the true gap may be missed. The edges' error also passes into the formation energies of charged states, and of those with a shallow or localised carrier."], "on_the_method": {"known_error": "Twenty donors' levels were 0.15 eV from measured ones on average, but the seven deeper than 0.1 eV were 0.4 off and the worst 1.4; formation energies were 0.5 eV off for Schottky and Frenkel pairs, nearly all in halides, and a like calculation of neutral oxygen vacancies was 0.8 eV off."}}, "run_times": {"this_property": ["Our DFT code, r²SCAN single point (8 atoms, 96 k-points): 4 s on 4 vCPUs (AMD EPYC).", "Our DFT code, HSE06 single point with band energies (8 atoms, 54 k-points, bands at 1 k-point): 13 s on 16 vCPUs (AMD EPYC).", "Our DFT code, r²SCAN single point with band energies (8 atoms, 225 k-points, bands at 4 k-points): 6 s on 4 vCPUs (AMD EPYC).", "Our DFT code, r²SCAN DFPT Γ-point phonons, permittivity and Born charges with their ground state (8 atoms, 96 k-points, further k-points of its own for the field's response): 14 s on 16 vCPUs (AMD EPYC).", "pydefect, finite-size charge corrections, 27 runs: 2 to 4 s each on 4 vCPUs, summing to 69 s.", "Its runs, timed or not, include those on the perfect crystal, and any on an element, but not those behind its hull of competing phases."]}}